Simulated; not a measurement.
{"formula": "La8CuGa2", "space_group": "C2/m", "property": "optical response and colour of a metal", "method": {"name": "r²SCAN", "program": "dft", "known_error": "In our tests on 21 metals, its reflectance near 633 nm missed the measured one by 4 percentage points in the median, but by 19 to 28 in copper, TiN and AuAl₂, and in an earlier test by 38 in VN."}, "notes": ["The spectrum is that of independent particles, without local fields or spin–orbit coupling. The free electrons' damping isn't calculated, but taken as 0.1 eV. The transitions between bands are smeared by 0.1 eV, and their lifetimes, which would smooth peaks and dips, are left out.", "A reflectance is a flat surface's at normal incidence, and the colour is that of its mirror reflection in daylight. They and ε are means over polarisations. The film is free-standing and has that mean ε, and the sunlight is AM1.5G. The sphere is far smaller than the wavelength, and a value for a range is a mean over photon energy.", "r²SCAN misplaces the f levels of La, so the transitions from or to them are unreliable.", "The lowest plasmon is taken as the first energy at which ε₁ rises through zero with an ε₂ under 2, or under 5 if that zero is sharp. The strongest peak of energy loss can lie far higher. Over 8 eV ε₁ often grazes zero, so the plasmon can be many eV wide, and another zero could have counted. Its energy hasn't been tested against measurement."], "values": {"unscreened_plasma_energy_of_free_electrons_eV": 2.22, "least_unscreened_plasma_energy_over_polarisations_eV": 1.83, "polarisation_of_plasmon_and_onset": "in the direction in which the crystal conducts best", "lowest_plasmon_eV": 10.97, "interband_onset_eV": null, "reflectance_percent": {"450 nm": 65, "550 nm": 66, "633 nm": 65, "650 nm": 65}, "permittivity_at_633_nm": {"ε1": -9.3, "ε2": 26}, "interband_ε2": {"0.5 eV": 99, "0.75 eV": 65, "1 eV": 47, "1.25 eV": 41, "1.5 eV": 35, "2 eV": 25, "3 eV": 10, "5 eV": 4.9}, "plasmonic_quality_−ε1/ε2_at_633_nm": 0.36, "colour_CIELAB": {"L*": 85, "a*": 0, "b*": 1, "C*": 1}, "sunlight_absorbed_by_an_opaque_piece_percent": 34, "daylight_through_a_10_nm_film_percent": 19, "width_of_hyperbolic_range_eV": 0.0, "absorption_of_a_small_sphere_in_water_um2_per_um3": {"400 to 700 nm": 15, "700 to 1350 nm": 3.8}, "mean_interband_ε2_from_800_to_2500_nm": 54}, "structure": {"cell": {"a": 19.453, "b": 5.15, "c": 6.898, "beta": 105.33}, "sites": [["La", "4i", 0.0907, 0, 0.4543], ["La", "4i", 0.1581, 0, 0.9717], ["La", "4i", 0.2883, 0, 0.7067], ["La", "4i", 0.4834, 0, 0.2105], ["Cu", "2a", 0, 0, 0], ["Ga", "4i", 0.3207, 0, 0.2744]], "relaxed_in": "r²SCAN", "starting_structure": "a calculated one from the Alexandria database"}, "ground_state": {"method": "r²SCAN", "program": "dft", "energy_above_hull_meV_per_atom": 18, "magnetic_order": "none"}, "notes_on_the_results": {"notes": ["The free electrons' plasma energy is 2.22 eV (2.4 at 3° from c, 2.4 along b and 1.8 nearly perpendicular to the bc plane). The plasmon is given for light polarised in the direction in which the crystal conducts best. That polarisation's ε₁ first rises through zero at 0.36 eV, but with an ε₂ of 138 that is too damped to count as a plasmon. The lowest zero that is sharp, or has little loss, is the plasmon at 10.97 eV.", "For light polarised in the direction in which the crystal conducts best, the ε₂ of the transitions between bands is already over 1 at 0.3 eV, the lowest energy that is looked at, so no onset is given. A clear window, in which it stays under 1 just above the plasmon, is looked for only where the plasmon lies under 5 eV.", "At 633 nm, depending on the polarisation, the reflectance runs from 64 to 67%, a contrast of 4 points by the unrounded values.", "The absorption of a small sphere of it in water has no strong, clear peak between 0.5 and 5 eV, but rises to 108 μm² per μm³ by 5 eV. The sphere's plasmon needs ε₁ near −3.5 and a small ε₂.", "From 1.00 eV to 1.45 eV, ε₁ is negative for one polarisation and positive for another, and that is the widest of several such stretches. But to count as hyperbolic it has to be larger in size than ε₂ in both, and no such range is 0.05 eV wide. Within that stretch it comes nearest at 1.20 eV, where ε is −13 + 47i at 34° from c and 3.3 + 39i along b."]}, "run_times": {"this_property": ["r²SCAN single point with independent-particle optics (11 atoms, 200 k-points, 100-point k-mesh for the optics, 254 bands, k·p interpolation between the k-points): 84 s on 16 vCPUs (AMD EPYC)."]}}